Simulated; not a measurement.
{"formula": "RbNaI2", "space_group": "R-3m", "property": "refractive index and optical absorption", "method": {"name": "r²SCAN+rVV10 by independent particles, moved to HSE06's gap, without excitons, local fields, phonons or spin–orbit coupling", "program": "dft", "known_error": "In our tests on 54 crystals with direct gaps over 1.2 eV, it missed the refractive index measured below the gap by 3% on average, while Abbe numbers were about a quarter too high, and absorption near the edge was often only half the measured."}, "notes": ["The onsets rest on HSE06's gap, which is too narrow in such halides, and leave out excitons, which lower a real edge and so take back part of that error. In our tests on five, that gap lay from 1.5 eV under the measured edge of absorption to 0.3 above it.", "The remaining notes are on the crystal's structure and ground state.", "The gap of a halide in r²SCAN+rVV10 is typically 25 to 35% too narrow, by our tests.", "With spin–orbit coupling a gap in r²SCAN+rVV10 is usually too narrow, so it needn't be nearer the real one than the gap without."], "caution": "Some of these results are doubtful; see the notes after them.", "values": {"refractive_index_at_long_wavelengths": 1.77, "electronic_permittivity": 3.15, "refractive_index_at_589_nm": 1.82, "refractive_index_at_589_nm_by_polarisation": {"across c": 1.81, "along c": 1.82}, "birefringence_at_long_wavelengths": 0.008, "birefringence_at_589_nm": 0.01, "abbe_number": 26, "onset_of_direct_absorption_at_1_per_μm_eV": 4.75, "onset_above_band_gap_eV": 0.01, "onset_of_direct_absorption_at_10_per_μm_eV": 5.61, "direct_absorption_at_589_nm_per_μm": 0, "efficiency_of_an_ideal_solar_cell_0.5_μm_thick_by_direct_absorption_percent": 0.0}, "structure": {"cell": {"a": 4.786, "c": 24.253}, "sites": [["Rb", "3a", 0, 0, 0], ["Na", "3b", 0, 0, 0.5], ["I", "6c", 0, 0, 0.2382]], "relaxed_in": "r²SCAN+rVV10", "starting_structure": "a calculated one from the Alexandria database"}, "ground_state": {"method": "r²SCAN+rVV10", "program": "dft", "energy_above_hull_meV_per_atom": 18, "magnetic_order": "none"}, "notes_on_the_results": {"notes": ["Every transition is moved up by 0.43 eV, which makes the least direct gap 4.74 eV, as in HSE06. That is also its band gap.", "The transition across r²SCAN+rVV10's least direct gap, at Γ, is allowed: its Kane energy 2|p|²/m is 9.09 eV, as a mean over polarisations (8.6 across c and 10 along c). That is summed over the 3 transitions within about 0.03 eV of the lowest.", "Up to 12 eV, the mean ε₂, smoothed by 0.1 eV, has peaks of 6.6 at 6.8 eV and 5.9 at 9.0 eV.", "Spin–orbit coupling, which is left out, narrows the least direct gap by 0.36 eV, and may move the onsets by as much."]}, "run_times": {"this_property": ["HSE06 single point (4 atoms, 32 k-points): 9 s on 16 vCPUs (Intel Xeon).", "r²SCAN+rVV10 single point with independent-particle optics (4 atoms, 108 k-points, 54 bands, k·p interpolation between the k-points): 19 s on 4 vCPUs (Intel Xeon).", "r²SCAN+rVV10 single point with independent-particle optics (4 atoms, 108 k-points, 1 k-point for the optics, 13 empty bands): 14 s on 4 vCPUs (Intel Xeon).", "Together these used 4.6 vCPU-minutes."]}}